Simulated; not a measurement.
{"formula": "ZrCl4", "space_group": "P2/c", "property": "relaxed structure and ground state", "method": {"name": "MS2", "program": "VASP 6.6.1", "in_general": "The crystal is relaxed with density functional theory in VASP, a plane-wave PAW code, using MS2, a meta-GGA functional, with spin. DFT starts from a learned potential's guess (PET-MAD or PET-OMat) where that lies near the starting structure, and from the starting structure too where the guess goes far. A few collinear magnetic orders are tried wherever a moment survives, and the relaxation keeps the starting symmetry unless such an order lowers it. All this is at 0 K, for perfectly ordered crystals, without zero-point energy, spin–orbit coupling, a Hubbard U or long-range dispersion forces. VASP gives the energies, forces and stresses, and our own optimiser moves the atoms and the cell, with the stress corrected for the finite cutoff. In our tests, runs on one structure settled in states up to 0.17 eV per atom apart, and volumes were up to 8% too small.", "caveats": ["A structure of 1931 has it as cubic. This is the accepted monoclinic one, with chains of octahedra."]}, "values": {"volume_Å3_per_atom": 30.99, "density_g_per_cm3": 2.5, "formation_energy_eV_per_atom": -1.941, "band_gap_eV": 4.08, "least_direct_gap_eV": 4.14, "magnetic_order": "none"}, "structure": {"cell": {"a": 6.656, "b": 7.782, "c": 6.286, "beta": 107.85}, "sites": [["Zr", "2e", 0, 0.1586, 0.25], ["Cl", "4g", 0.2154, 0.1019, 0.9937], ["Cl", "4g", 0.245, 0.3494, 0.4705]], "relaxed_in": "MS2", "starting_structure": "a measured one from the Crystallography Open Database", "before_relaxation": {"space_group": "P2/c", "cell": {"a": 6.361, "b": 7.407, "c": 6.256, "beta": 109.3}, "sites": [["Zr", "2e", 0, 0.1641, 0.25], ["Cl", "4g", 0.2263, 0.1076, 0.9978], ["Cl", "4g", 0.2552, 0.3629, 0.4795]]}}, "measured": ["Measured at an unlisted temperature: a = 6.361 Å, b = 7.407 Å, c = 6.256 Å and β = 109.30° (Krebs, Zeitschrift für anorganische und allgemeine Chemie 378, 263, 1970; COD 1537550). The relaxed volume is 11.4% larger. In the measured cell, the relaxed fractional coordinates put every atom within 0.13 Å of its measured place."], "notes_on_the_results": {"notes": ["Relaxed ZrCl₄: space group P2/c, 10 atoms in the primitive cell, 30.99 Å³ per atom, 2.50 g/cm³", "Neighbours: Zr has 6 Cl (2 at 2.32, 2 at 2.50 and 2 at 2.68 Å) [ZrCl₆ octahedron, uneven bonds, angles 79 to 101°]. Cl1 has 2 Zr at 2.50 and 2.68 Å (101° apart). Cl2 has 1 Zr at 2.32 Å. The shortest Zr–Zr distance is 4.00 Å.", "The strongest bonds, judged by their lengths, form chains, and the shortest contact between those is Cl–Cl at 3.92 Å.", "Formation energy: −1.941 eV per atom, from hcp Zr (space group P6_3/mmc) and Cl₂ molecules.", "Magnetism: no moments survive from a start with parallel spins.", "Band gap (MS2): 4.08 eV, indirect, from Γ to the zone-boundary point k = (0, 0.5, 0). The least direct gap is 4.14 eV, at a point near k = (0.31, 0, −0.41). Here k is in the reciprocal axes of the conventional cell."]}, "run_times": {"this_calculation": ["VASP, MS2 single point (10 atoms, 16 k-points, spin-polarised, light settings): 93 s on 4 vCPUs (Intel Xeon).", "The learned potential PET-OMat, finite-difference Hessian to precondition DFT's relaxation, 2 runs (10 atoms): 7 to 12 s each on 4 vCPUs.", "VASP, MS2 relaxation (10 atoms, 16 k-points, 5 steps): 6.0 min on 4 vCPUs (AMD EPYC).", "VASP, MS2 relaxation (10 atoms, 72 k-points, 3 steps): 5.1 min on 16 vCPUs (AMD EPYC).", "VASP, MS2 single point with band energies (10 atoms, 36 k-points, bands at 185 k-points): 9.0 min on 16 vCPUs (AMD EPYC).", "Together these used 4.3 vCPU-hours."]}}